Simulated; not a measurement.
{"property": "hyperfine couplings of a paramagnetic defect, as ESR and ENDOR would see them", "host": "α-Al₂O₃", "formula": "Al2O3", "defect": "a vacancy of O next to a vacancy of O", "symbol": "v_O–v_O", "charge": 1, "spin_S": "1/2", "method": "Every coupling is calculated by DFT, and not measured, in the plane-wave PAW program VASP 6.6.1 (a patched build), with the tensors as in Szász, Hornos, Marsman and Gali (Phys. Rev. B 88, 075202). Each is under its method's name: the screened hybrid HSE06; DD-PBE0, an unscreened hybrid with a share of 1/ε∞ = 0.322 of exact exchange (with ε∞ from r²SCAN in our DFT code); the meta-GGA r²SCAN; or the GGA PBEsol. With less exact exchange a trapped carrier tends to spread further. The cell has 190 sites, on r²SCAN's lattice from our DFT code, with the Γ point alone, a cutoff of 400 eV and the PAW files Al_GW and O. The starting structure and the spin came from an earlier search over sites, shapes and spins, in r²SCAN and HSE06 in our DFT code. HSE06 relaxed it at that spin, aiming at forces under 0.05 eV/Å. Each method was then made self-consistent at that one structure and spin, from HSE06's orbitals. The contact term includes VASP's perturbative term for the core's polarisation at O, which VASP finds with a GGA's potential in every method. It leaves out the frozen core's polarisation at Al. The calculation is scalar-relativistic, with no spin–orbit coupling, and so has no g shift and no orbital term. It has no vibrations either. Nuclear spins, moments and abundances are from EasySpin's table, after Stone (IAEA INDC(NDS)-0658 and 0650).", "lab_check": "For nuclei other than transition-metal guests' own, the method passed its check against 73 measured couplings of 45 centres: HSE06's median error in a coupling's size was 7%, with 65 within 30%. DD-PBE0's was 7%, r²SCAN's 10% and PBEsol's 19%. HSE06's median error in 16 measured quadrupole couplings' sizes was 8%, and 58 of 71 centres had the point group of their source's model. Signs weren't checked, and many of the measured values were read from abstracts or from others' tables. Another 8 measured centres have no finished calculation.", "known_error": "In tests in HSE06 on a few centres, the largest coupling of the atom with the most spin changed by up to 7% in a cell twice as large (5 centres, in SiC, AlN, Si₃N₄ and HfO₂), by up to 3% with a higher cutoff and finer grids (9 centres), and by under 1% when relaxed further (10). In the first two of those tests, weaker couplings changed by up to 11% and 6%. All of those were at the Γ point. For five more centres in smaller cells of InGaZnO₄, In₂O₃ and ZnO, three of them at a mean-value point, the higher cutoff and finer grids changed none by over 4%. In narrower gaps the spin reaches further, and the errors are larger: for Se⁺ in Si, in PBEsol, 512 sites on a mesh changed the nearest Si's coupling by about 20%, and a weaker one by over a factor of two. Each PAW file was tested on a few small radicals or free ions, against all-electron X2C in PySCF in the same functional, with the coupling's operator by our own code. Each isotope below has VASP's error in a for the worst test with s-like spin, and for the worst with pure p or d spin, whose a comes from polarisation alone, where there was such a test. Those errors are percentages of the all-electron HSE06 value, and a positive one lies on the side away from zero. With p or d spin, much of r²SCAN's and PBEsol's difference from HSE06 in a is this error in the core's treatment, so b and the atoms' spins compare the functionals more fairly. The field gradients weren't tested in that way. Quadrupole couplings of B, Zn, Ga, Ge and In may be somewhat off. Searching 61 defects again, with three times the random moves, found a lower state at 7 of their 183 stable charges (4%).", "definitions": "Couplings are for H = S·A·I, with the state's whole spin S, and include the sign of the isotope's magnetic moment. The isotropic part a is the contact term. The axial part b is half of the dipolar principal value of largest size, so an axial tensor has a + 2b along its axis and a − b across it. At g = 2, 28.0 MHz splits a line by 1 mT. Vzz is the electric field gradient's principal value of largest size, and η is |Vxx − Vyy|/|Vzz|. In the methods other than HSE06, b and Vzz are from the principal values whose axes lie nearest to HSE06's. An atom's spin is the net spin, in electrons, of all the space that is nearer to it than to any other atom, so a vacancy's is shared among its neighbours. The parts by angular momentum are those within its PAW sphere, which misses much of a diffuse orbital and can take in some of a neighbour's. Places are in Å from the defect's middle. They and the axes are in the Cartesian frame of the primitive cell below. A small v is a vacancy.", "notes": ["The quadrupole coupling of Al may be somewhat too small, through its PAW file."], "structure_in_HSE06": {"in_words": "A 4-fold site of O is empty. A 4-fold site of O is empty. The two empty sites are 2.62 Å apart.", "atoms_as_element_x_y_z_spin": ["Al -0.02 -1.35 0.24 0.10", "Al 0.02 1.35 -0.24 0.10", "Al -2.45 -0.01 1.98 0.17", "Al 2.45 0.01 -1.98 0.17", "Al 0.04 1.44 2.47 0.08", "Al -0.04 -1.44 -2.47 0.08", "O 0.73 -2.57 -1.10 0.02", "O -0.73 2.57 1.10 0.02", "O -1.45 -1.37 -1.11 0.01", "O 1.45 1.38 1.11 0.01", "O 1.64 -1.25 -3.23 0.02", "O -1.64 1.25 3.23 0.02"]}, "spin_on_all_atoms_by_element": {"HSE06": {"Al": 0.71, "O": 0.29}, "DD-PBE0": {"Al": 0.71, "O": 0.29}, "r²SCAN": {"Al": 0.7, "O": 0.3}, "PBEsol": {"Al": 0.7, "O": 0.3}}, "isotopes": {"²⁷Al": {"I": "5/2", "γ/2π_MHz/T": 11.103, "Q_barn": 0.1466, "natural_abundance_percent": 100.0, "tests_on_radicals": {"with s-like spin": {"all_electron_a_in_HSE06_MHz": 640, "VASP's_error_percent": {"HSE06": -1, "r²SCAN": -5, "PBEsol": 0}}, "with pure p spin": {"all_electron_a_in_HSE06_MHz": -118, "VASP's_error_percent": {"HSE06": 4, "r²SCAN": 11, "PBEsol": -4}}, "VASP's_error_in_b_in_HSE06_percent": 0}}, "¹⁷O": {"I": "5/2", "γ/2π_MHz/T": -5.774, "Q_barn": -0.0256, "natural_abundance_percent": 0.038, "tests_on_radicals": {"with s-like spin": {"all_electron_a_in_HSE06_MHz": -275, "VASP's_error_percent": {"HSE06": 3, "r²SCAN": 15, "PBEsol": 6}}, "with pure p spin": {"all_electron_a_in_HSE06_MHz": -58.8, "VASP's_error_percent": {"HSE06": 5, "r²SCAN": 69, "PBEsol": 19}}, "VASP's_error_in_b_in_HSE06_percent": 2}}}, "about_the_shells": "No symmetry was imposed on the runs. The approximate point group has those of the crystal's operations that keep the nearby atoms within 0.07 Å (0.2 Å in a flexible network, if its bonds match), and the main spins and their couplings within 15%, in HSE06 or on a mesh if one was run. Spins and tensors are averaged over it, since the supercell and its k-point often have less symmetry than the defect. Where they split like nuclei by more than that, the group found is too low. A shell is the nuclei of one element that lie about as far from the defect's middle and whose principal values match within about 5% of the largest, by symmetry or by chance. Its values are their mean, and its place, neighbours and axis are those of one of them. Only the defect's own atoms, those with the most spin and the most strongly coupled are given, and none that lies nearly as close to the defect's image in the next cell. The values are for one frozen structure, whose spin can be gathered on fewer atoms than ESR finds. A real centre that hops or tunnels between like distortions shows their average, and one on another of the host's sites may differ.", "approximate_point_group": "Ci", "shells": [{"nucleus": "²⁷Al", "count": 2, "role": "the one with the most spin in HSE06", "place_Å": "-2.45 -0.01 1.98", "neighbours": "5 O at 1.84 to 1.95 Å", "spin_on_each_atom": {"HSE06": 0.172, "DD-PBE0": 0.174, "r²SCAN": 0.178, "PBEsol": 0.154}, "spin_in_its_sphere_in_HSE06": {"s": 0.015, "p": 0.025, "d": 0.008}, "isotropic_a_MHz": {"HSE06": 139, "DD-PBE0": 138, "r²SCAN": 149, "PBEsol": 136}, "axial_b_MHz": {"HSE06": 11.4, "DD-PBE0": 11.4, "r²SCAN": 11.8, "PBEsol": 10.5}, "principal_values_in_HSE06_MHz": [161, 127, 127], "axis_of_b_in_HSE06": "0.86 0.04 -0.51", "quadrupole_coupling_eQVzz/h_MHz": {"HSE06": 6.94, "DD-PBE0": 7.04, "r²SCAN": 6.33, "PBEsol": 6.63}, "η_in_HSE06": 0.31}, {"nucleus": "²⁷Al", "count": 2, "place_Å": "-0.02 -1.35 0.24", "from_the_nearest_atom_with_the_most_spin_Å": 3.27, "neighbours": "4 O at 1.85 to 1.97 Å", "spin_on_each_atom": {"HSE06": 0.098, "DD-PBE0": 0.095, "r²SCAN": 0.086, "PBEsol": 0.114}, "spin_in_its_sphere_in_HSE06": {"s": -0.01, "p": 0.007, "d": 0.007}, "isotropic_a_MHz": {"HSE06": -94.2, "DD-PBE0": -104, "r²SCAN": -106, "PBEsol": -38.6}, "axial_b_MHz": {"HSE06": 10.7, "DD-PBE0": 10.9, "r²SCAN": 10.8, "PBEsol": 9.32}, "principal_values_in_HSE06_MHz": [-112, -98.0, -72.8], "axis_of_b_in_HSE06": "-0.58 0.25 0.77", "quadrupole_coupling_eQVzz/h_MHz": {"HSE06": 8.53, "DD-PBE0": 8.59, "r²SCAN": 8.39, "PBEsol": 8.13}, "η_in_HSE06": 0.63}, {"nucleus": "²⁷Al", "count": 2, "place_Å": "-0.04 -1.44 -2.47", "from_the_nearest_atom_with_the_most_spin_Å": 2.92, "neighbours": "5 O at 1.80 to 1.97 Å", "spin_on_each_atom": {"HSE06": 0.079, "DD-PBE0": 0.08, "r²SCAN": 0.081, "PBEsol": 0.072}, "spin_in_its_sphere_in_HSE06": {"s": 0.003, "p": 0.009, "d": 0.006}, "isotropic_a_MHz": {"HSE06": 26.8, "DD-PBE0": 26.3, "r²SCAN": 27.9, "PBEsol": 30.2}, "axial_b_MHz": {"HSE06": 4.8, "DD-PBE0": 4.82, "r²SCAN": 4.89, "PBEsol": 4.62}, "principal_values_in_HSE06_MHz": [36.4, 22.0, 21.9], "axis_of_b_in_HSE06": "0.40 0.70 0.59", "quadrupole_coupling_eQVzz/h_MHz": {"HSE06": 5.11, "DD-PBE0": 5.18, "r²SCAN": 4.75, "PBEsol": 4.85}, "η_in_HSE06": 0.39}, {"nucleus": "¹⁷O", "count": 2, "place_Å": "1.64 -1.25 -3.23", "from_the_nearest_atom_with_the_most_spin_Å": 1.95, "neighbours": "4 Al at 1.85 to 2.00 Å", "spin_on_each_atom": {"HSE06": 0.024, "DD-PBE0": 0.024, "r²SCAN": 0.025, "PBEsol": 0.023}, "spin_in_its_sphere_in_HSE06": {"s": 0.002, "p": 0.016}, "isotropic_a_MHz": {"HSE06": -21.9, "DD-PBE0": -22.4, "r²SCAN": -24.5, "PBEsol": -19.2}, "core's_part_of_a_in_HSE06_MHz": 2.42, "axial_b_MHz": {"HSE06": -3.52, "DD-PBE0": -3.55, "r²SCAN": -3.87, "PBEsol": -3.31}, "principal_values_in_HSE06_MHz": [-28.9, -18.4, -18.3], "axis_of_b_in_HSE06": "-0.26 0.42 0.87", "quadrupole_coupling_eQVzz/h_MHz": {"HSE06": 2.86, "DD-PBE0": 2.86, "r²SCAN": 2.77, "PBEsol": 2.69}, "η_in_HSE06": 0.72}, {"nucleus": "¹⁷O", "count": 2, "place_Å": "-0.73 2.57 1.10", "from_the_nearest_atom_with_the_most_spin_Å": 3.22, "neighbours": "4 Al at 1.87 to 1.96 Å", "spin_on_each_atom": {"HSE06": 0.023, "DD-PBE0": 0.024, "r²SCAN": 0.024, "PBEsol": 0.023}, "spin_in_its_sphere_in_HSE06": {"s": 0.002, "p": 0.013}, "isotropic_a_MHz": {"HSE06": -14.7, "DD-PBE0": -15.2, "r²SCAN": -16.8, "PBEsol": -13.0}, "core's_part_of_a_in_HSE06_MHz": 2.04, "axial_b_MHz": {"HSE06": -2.92, "DD-PBE0": -2.94, "r²SCAN": -3.21, "PBEsol": -2.8}, "principal_values_in_HSE06_MHz": [-20.5, -11.8, -11.8], "axis_of_b_in_HSE06": "0.05 0.99 -0.11", "quadrupole_coupling_eQVzz/h_MHz": {"HSE06": 2.88, "DD-PBE0": 2.88, "r²SCAN": 2.81, "PBEsol": 2.72}, "η_in_HSE06": 0.27}, {"nucleus": "¹⁷O", "count": 2, "place_Å": "1.65 1.25 -3.23", "from_the_nearest_atom_with_the_most_spin_Å": 1.94, "neighbours": "4 Al at 1.86 to 1.99 Å", "spin_on_each_atom": {"HSE06": 0.025, "DD-PBE0": 0.025, "r²SCAN": 0.026, "PBEsol": 0.025}, "spin_in_its_sphere_in_HSE06": {"s": 0.001, "p": 0.014}, "isotropic_a_MHz": {"HSE06": -12.2, "DD-PBE0": -12.7, "r²SCAN": -13.9, "PBEsol": -10.1}, "core's_part_of_a_in_HSE06_MHz": 2.34, "axial_b_MHz": {"HSE06": -3.17, "DD-PBE0": -3.19, "r²SCAN": -3.54, "PBEsol": -3.05}, "principal_values_in_HSE06_MHz": [-18.6, -9.07, -9.06], "axis_of_b_in_HSE06": "-0.33 -0.49 0.81", "quadrupole_coupling_eQVzz/h_MHz": {"HSE06": 1.91, "DD-PBE0": 1.92, "r²SCAN": 1.78, "PBEsol": 1.76}, "η_in_HSE06": 0.59}, {"nucleus": "¹⁷O", "count": 2, "place_Å": "-3.10 -1.48 1.08", "from_the_nearest_atom_with_the_most_spin_Å": 1.84, "neighbours": "4 Al at 1.84 to 1.98 Å", "spin_on_each_atom": {"HSE06": 0.015, "DD-PBE0": 0.015, "r²SCAN": 0.015, "PBEsol": 0.014}, "spin_in_its_sphere_in_HSE06": {"s": 0.001, "p": 0.009}, "isotropic_a_MHz": {"HSE06": -8.44, "DD-PBE0": -8.73, "r²SCAN": -9.63, "PBEsol": -6.95}, "core's_part_of_a_in_HSE06_MHz": 1.39, "axial_b_MHz": {"HSE06": -2.01, "DD-PBE0": -2.03, "r²SCAN": -2.23, "PBEsol": -1.89}, "principal_values_in_HSE06_MHz": [-12.5, -6.45, -6.41], "axis_of_b_in_HSE06": "0.72 0.70 -0.01", "quadrupole_coupling_eQVzz/h_MHz": {"HSE06": 2.14, "DD-PBE0": 2.15, "r²SCAN": 2.02, "PBEsol": 1.98}, "η_in_HSE06": 0.67}, {"nucleus": "¹⁷O", "count": 2, "place_Å": "-0.90 0.00 -3.22", "from_the_nearest_atom_with_the_most_spin_Å": 3.57, "neighbours": "4 Al at 1.83 to 2.01 Å", "spin_on_each_atom": {"HSE06": 0.016, "DD-PBE0": 0.016, "r²SCAN": 0.016, "PBEsol": 0.016}, "spin_in_its_sphere_in_HSE06": {"s": 0.001, "p": 0.007}, "isotropic_a_MHz": {"HSE06": -7.85, "DD-PBE0": -8.13, "r²SCAN": -8.95, "PBEsol": -6.77}, "core's_part_of_a_in_HSE06_MHz": 1.09, "axial_b_MHz": {"HSE06": -1.63, "DD-PBE0": -1.66, "r²SCAN": -1.87, "PBEsol": -1.58}, "principal_values_in_HSE06_MHz": [-11.1, -6.25, -6.18], "axis_of_b_in_HSE06": "0.68 0.04 0.74", "quadrupole_coupling_eQVzz/h_MHz": {"HSE06": 2.27, "DD-PBE0": 2.28, "r²SCAN": 2.16, "PBEsol": 2.12}, "η_in_HSE06": 0.59}], "agreement_between_methods": {"about": "Each is against HSE06. The overlap is 1 − Σ|s − s′|/Σ(|s| + |s′|) over all atoms, and is 1 where their spins are the same. The counts and the mean are over the shells above that have a principal value of 5 MHz or more in HSE06, and the mean is of the changes' sizes, in the principal value whose axis lies nearest to that of HSE06's largest.", "DD-PBE0": {"overlap_of_the_atoms'_spins": 0.99, "shells_with_the_same_sign_of_a": "8 of 8", "same_strongest_shell": true, "mean_change_in_the_largest_principal_value_percent": 3}, "r²SCAN": {"overlap_of_the_atoms'_spins": 0.97, "shells_with_the_same_sign_of_a": "8 of 8", "same_strongest_shell": true, "mean_change_in_the_largest_principal_value_percent": 11}, "PBEsol": {"overlap_of_the_atoms'_spins": 0.95, "shells_with_the_same_sign_of_a": "8 of 8", "same_strongest_shell": true, "mean_change_in_the_largest_principal_value_percent": 15}}, "host_crystal": {"space_group": "R-3c", "primitive_cell_Å": ["-4.7596 0.0000 0.0000", "2.3798 -4.1219 0.0000", "-2.3798 1.3740 4.3321"], "supercell_matrix": [[-2, -3, -1], [0, 2, -1], [3, 0, -1]], "nearest_image_Å": 12.7}, "run_times": ["a rough start in PBEsol or PBEsol+U, an HSE06 relaxation, and the couplings in HSE06 and then in the three other methods, in VASP (188 atoms): 3,100 s on 16 vCPUs (AMD EPYC)."]}